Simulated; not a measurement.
{"formula": "C12H12HoNaO12", "space_group": "C222_1", "property": "effective masses", "method": {"name": "r²SCAN+rVV10 without spin–orbit coupling or phonons, as the bare bands' conductivity masses, averaged over each edge's carriers at 300 K", "program": "Our DFT code and BoltzTraP2 26.3.1"}, "notes": ["The layers lie in the ac plane.", "A carrier's mass is the harmonic mean over directions.", "The distance to the next band is the least at one k-point, among the states within 0.1 eV of the edge.", "A density-of-states mass gives the effective density of states at 300 K, and can lie under the conductivity mass where a band isn't parabolic.", "Real 4f levels, which are left out, can lie within the gap, and then take the place of a band edge.", "Values are capped at 50 mₑ. A heavier mass is only rough, and the interpolation's noise can make it far too light.", "Coordinates of k are in the reciprocal axes of the conventional cell.", "The remaining notes are on the crystal's structure and ground state.", "Ho is calculated as trivalent, with its 4f electrons held in the core, so their moment and levels are left out. Its PAW file is pslibrary's, regenerated with an added f projector that was set by agreement with VASP.", "The gap in r²SCAN+rVV10 is usually too narrow, but the 4f levels that are left out, above all Pr's and Tb's, can really lie inside a wide gap, and make the real one narrower still."], "caution": "Some of these results are doubtful; see the notes after them.", "values": {"electron_mass_mₑ": 3.5, "electron_masses_by_direction_mₑ": {"along c": 1.9, "along a": 3.1, "along b": "over 50"}, "electron_mass_within_layers_mₑ": 2.4, "electron_density_of_states_mass_mₑ": 3.1, "effective_density_of_conduction_states_at_300_K_per_cm3": 1.4e+20, "conduction_bottom_at": "zone-boundary point k = (0, 1, 0)", "distance_to_the_next_conduction_band_eV": 0.51, "hole_mass_mₑ": 3.0, "hole_masses_by_direction_mₑ": {"along c": 1.0, "along a": "over 50", "along b": "over 50"}, "hole_mass_within_layers_mₑ": 2.0, "hole_density_of_states_mass_mₑ": 5.5, "effective_density_of_valence_states_at_300_K_per_cm3": 3.3e+20, "valence_top_at": "zone-boundary point k = (0, 1, 0)", "distance_to_the_next_valence_band_eV": 0.28}, "structure": {"cell": {"a": 6.774, "b": 30.247, "c": 7.364}, "sites": [["Na", "4b", 0, 0.1421, 0.25], ["Ho", "4b", 0, 0.6957, 0.25], ["H", "8c", 0.1204, 0.1037, 0.5957], ["H", "8c", 0.1101, 0.3499, 0.3855], ["H", "8c", 0.1081, 0.0983, 0.912], ["H", "8c", 0.2232, 0.2919, 0.2287], ["H", "8c", 0.1841, 0.0302, 0.7612], ["H", "8c", 0.1841, 0.0521, 0.2433], ["C", "4b", 0, 0.4155, 0.25], ["C", "4b", 0, 0.4648, 0.25], ["C", "4b", 0, 0.5567, 0.25], ["C", "4b", 0, 0.6056, 0.25], ["C", "8c", 0.0918, 0.2869, 0.3124], ["C", "8c", 0.1093, 0.2434, 0.4128], ["C", "8c", 0.1787, 0.4663, 0.7458], ["C", "8c", 0.1783, 0.488, 0.2561], ["O", "8c", 0.0098, 0.1007, 0.5134], ["O", "8c", 0.0439, 0.242, 0.5714], ["O", "8c", 0.0769, 0.3209, 0.445], ["O", "8c", 0.1595, 0.3952, 0.2847], ["O", "8c", 0.1617, 0.3732, 0.7556], ["O", "8c", 0.1848, 0.2108, 0.331]], "relaxed_in": "r²SCAN+rVV10", "starting_structure": "a measured one from the Crystallography Open Database"}, "ground_state": {"method": "r²SCAN+rVV10", "program": "our DFT code", "energy_above_hull_meV_per_atom": 132, "magnetic_order_without_4f_moments": "none"}, "notes_on_the_results": {"notes": ["Electrons, whose edge lies at the zone-boundary point k = (0, 1, 0): 1.90 mₑ along c, 3.11 along a and 120 along b, with a harmonic mean of 3.50. Within the layers the mass runs from 1.90 mₑ along c to 3.11 along a, with a harmonic mean of 2.36. Their density-of-states mass, with all bands and valleys, is 3.10 mₑ. At the edge's own wavevector, the next band lies 0.74 eV higher. Among the states within 0.1 eV of the edge, that vertical distance falls to about 0.51 eV.", "Holes, whose edge lies at the zone-boundary point k = (0, 1, 0): 1.02 mₑ along c, 100 along a and over 42000 along b, with a harmonic mean of 3.04. Within the layers the mass runs from 1.02 mₑ along c to 100 along a, with a harmonic mean of 2.03, or 2.01 with the heavier counted as 50. Their density-of-states mass, with all bands and valleys, is 5.54 mₑ. At the edge's own wavevector, the next band lies 0.33 eV lower. Among the states within 0.1 eV of the edge, that vertical distance falls to about 0.28 eV."], "on_the_method": {"known_error": "We have no test on bands as narrow as its electrons' and holes', whose masses depend strongly on the functional, and whose real carriers often hop as small polarons."}}, "run_times": {"this_property": ["Our DFT code, r²SCAN+rVV10 single point with band energies, 6 runs (76 atoms, 15 k-points): from 13 s (bands at 1 k-point) to 4.4 min (bands at 320 k-points) on 16 vCPUs (AMD EPYC), summing to 12 min.", "BoltzTraP2, band interpolation and Boltzmann transport (76 atoms, 5 bands, 292 irreducible k-points): 3 s on 4 vCPUs (AMD EPYC).", "Together these used 3.2 vCPU-hours."]}}